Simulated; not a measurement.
{"formula": "Ag2NiFeF7", "space_group": "Imma", "property": "infrared spectrum", "method": {"name": "r²SCAN+U (U = 2.4 eV on Ni and 2.5 eV on Fe), from the harmonic vibrations at Γ and the Born charges, with those charges from Berry phases, and with the electronic permittivity in HSE06", "program": "dft", "known_error": "In our tests of r²SCAN on 200 measured infrared and Raman lines of 41 crystals, half of the frequencies were within 1.6% and nine in ten within 7%, soft ones worst, but no intensity was compared with a measurement; none of those tests was on a magnet."}, "notes": ["In our tests HSE06's electronic permittivity was 5% below the measured one in MnO, and 7 to 25% below PBEsol+U's in four oxides.", "By symmetry, the optical modes are 6Ag + 4B1g + 5B2g + 6B3g, seen in Raman spectra alone; 13B1u + 11B2u + 10B3u, seen in infrared spectra alone; and 8Au, seen in neither.", "Only a few kinds of bond are examined in naming a mode's motion, so it may also stretch others.", "The lines are at their harmonic, transverse frequencies. Stability away from Γ wasn't calculated. Intensities are areas, averaged over directions and for a mole of the formula as it's written. A relative one has the largest as 100, and is null where symmetry forbids the line. Brackets give the direction of the field that is absorbed. Only the main shares of the kinetic energy are given.", "The remaining notes are on the crystal's structure and ground state.", "In our tests on five chlorides and bromides, the gap in r²SCAN with a U was up to 1.5 eV too narrow. We have tested no fluoride, whose gap may be several eV too narrow.", "r²SCAN+U can choose the wrong magnetic order, or give one to a crystal that really has none."], "caution": "The crystal's structure or ground state is in some doubt; see the notes after the results.", "structure": {"cell": {"a": 7.43, "b": 10.344, "c": 7.557}, "sites": [["Ag", "4a", 0, 0, 0], ["Ag", "4c", 0.25, 0.25, 0.25], ["Ni", "4b", 0, 0, 0.5], ["Fe", "4d", 0.25, 0.25, 0.75], ["F", "4e", 0, 0.25, 0.8381], ["F", "8h", 0, 0.0964, 0.272], ["F", "16j", 0.1968, 0.1198, 0.5771]], "relaxed_in": "r²SCAN+U (U = 2.4 eV on Ni and 2.5 eV on Fe)", "starting_structure": "a calculated one from the Materials Project"}, "values": {"infrared_active_lines": 34, "strongest_line_cm-1": 501, "its_intensity_km_per_mol": 589, "total_intensity_km_per_mol": 2924, "highest_polar_longitudinal_frequency_cm-1": 585, "lines": [{"frequency_cm-1": 34, "symmetry": "B1g", "relative_intensity": null, "raman_active": true, "kinetic_energy": "F 100%"}, {"frequency_cm-1": 41, "symmetry": "B3u (∥ a)", "relative_intensity": 0, "raman_active": false, "kinetic_energy": "Ag 97%"}, {"frequency_cm-1": 47, "symmetry": "B1u (∥ c)", "relative_intensity": 1, "raman_active": false, "kinetic_energy": "Ag 91%"}, {"frequency_cm-1": 56, "symmetry": "Au", "relative_intensity": null, "raman_active": false, "kinetic_energy": "Ag 85%"}, {"frequency_cm-1": 56, "symmetry": "B2u (∥ b)", "relative_intensity": 0, "raman_active": false, "kinetic_energy": "Ag 90%"}, {"frequency_cm-1": 57, "symmetry": "Au", "relative_intensity": null, "raman_active": false, "kinetic_energy": "Ag 89%"}, {"frequency_cm-1": 61, "symmetry": "B1u (∥ c)", "relative_intensity": 3, "raman_active": false, "kinetic_energy": "Ag 88%"}, {"frequency_cm-1": 63, "symmetry": "B3u (∥ a)", "relative_intensity": 0, "raman_active": false, "kinetic_energy": "Ag 90%"}, {"frequency_cm-1": 66, "symmetry": "B2u (∥ b)", "relative_intensity": 0, "raman_active": false, "kinetic_energy": "Ag 62%, F 20%, Ni 18%"}, {"frequency_cm-1": 73, "symmetry": "B1u (∥ c)", "relative_intensity": 1, "raman_active": false, "kinetic_energy": "Ag 76%, F 16%"}, {"frequency_cm-1": 83, "symmetry": "B2u (∥ b)", "relative_intensity": 4, "raman_active": false, "kinetic_energy": "Ag 47%, F 24%, Fe 16%"}, {"frequency_cm-1": 94, "symmetry": "B3g", "relative_intensity": null, "raman_active": true, "kinetic_energy": "F 100%"}, {"frequency_cm-1": 95, "symmetry": "B3u (∥ a)", "relative_intensity": 2, "raman_active": false, "kinetic_energy": "Ag 49%, Fe 27%, F 16%"}, {"frequency_cm-1": 107, "symmetry": "B1u (∥ c)", "relative_intensity": 2, "raman_active": false, "kinetic_energy": "Ag 41%, F 29%, Fe 19%"}, {"frequency_cm-1": 122, "symmetry": "Au", "relative_intensity": null, "raman_active": false, "kinetic_energy": "Ni 37%, F 31%, Ag 16%"}, {"frequency_cm-1": 127, "symmetry": "B3u (∥ a)", "relative_intensity": 0, "raman_active": false, "kinetic_energy": "F 55%, Fe 34%"}, {"frequency_cm-1": 138, "symmetry": "B3g", "relative_intensity": null, "raman_active": true, "kinetic_energy": "F 100%"}, {"frequency_cm-1": 144, "symmetry": "B2u (∥ b)", "relative_intensity": 2, "raman_active": false, "kinetic_energy": "F 60%, Ag 26%"}, {"frequency_cm-1": 151, "symmetry": "B1u (∥ c)", "relative_intensity": 8, "raman_active": false, "kinetic_energy": "F 37%, Ni 31%, Ag 28%"}, {"frequency_cm-1": 154, "symmetry": "B1g", "relative_intensity": null, "raman_active": true, "kinetic_energy": "F 100%"}, {"frequency_cm-1": 161, "symmetry": "Au", "relative_intensity": null, "raman_active": false, "kinetic_energy": "F 74%, Fe 20%"}, {"frequency_cm-1": 162, "symmetry": "B1u (∥ c)", "relative_intensity": 0, "raman_active": false, "kinetic_energy": "F 57%, Ni 18%, Fe 15%"}, {"frequency_cm-1": 165, "symmetry": "B3u (∥ a)", "relative_intensity": 21, "raman_active": false, "kinetic_energy": "F 42%, Fe 37%, Ni 18%"}, {"frequency_cm-1": 183, "symmetry": "B2g", "relative_intensity": null, "raman_active": true, "kinetic_energy": "F 100%"}, {"frequency_cm-1": 183, "symmetry": "B2u (∥ b)", "relative_intensity": 18, "raman_active": false, "kinetic_energy": "F 60%, Ni 30%"}, {"frequency_cm-1": 185, "symmetry": "Ag", "relative_intensity": null, "raman_active": true, "kinetic_energy": "F 100%"}, {"frequency_cm-1": 188, "symmetry": "B2u (∥ b)", "relative_intensity": 1, "raman_active": false, "kinetic_energy": "F 80%"}, {"frequency_cm-1": 192, "symmetry": "B3g", "relative_intensity": null, "raman_active": true, "kinetic_energy": "F 100%"}, {"frequency_cm-1": 195, "symmetry": "Ag", "relative_intensity": null, "raman_active": true, "kinetic_energy": "F 100%"}, {"frequency_cm-1": 204, "symmetry": "Au", "relative_intensity": null, "raman_active": false, "kinetic_energy": "F 90%"}, {"frequency_cm-1": 204, "symmetry": "B2g", "relative_intensity": null, "raman_active": true, "kinetic_energy": "F 100%"}, {"frequency_cm-1": 206, "symmetry": "B1g", "relative_intensity": null, "raman_active": true, "kinetic_energy": "F 100%"}, {"frequency_cm-1": 216, "symmetry": "B3u (∥ a)", "relative_intensity": 31, "raman_active": false, "kinetic_energy": "F 67%, Fe 19%"}, {"frequency_cm-1": 217, "symmetry": "B1u (∥ c)", "relative_intensity": 8, "raman_active": false, "kinetic_energy": "F 60%, Ni 33%"}, {"frequency_cm-1": 222, "symmetry": "Au", "relative_intensity": null, "raman_active": false, "kinetic_energy": "F 82%"}, {"frequency_cm-1": 224, "symmetry": "B3u (∥ a)", "relative_intensity": 3, "raman_active": false, "kinetic_energy": "F 89%"}, {"frequency_cm-1": 247, "symmetry": "B2u (∥ b)", "relative_intensity": 0, "raman_active": false, "kinetic_energy": "F 92%"}, {"frequency_cm-1": 263, "symmetry": "B1u (∥ c)", "relative_intensity": 1, "raman_active": false, "kinetic_energy": "F 82%"}, {"frequency_cm-1": 271, "symmetry": "B2u (∥ b)", "relative_intensity": 40, "raman_active": false, "kinetic_energy": "F 58%, Ni 23%"}, {"frequency_cm-1": 278, "symmetry": "B2g", "relative_intensity": null, "raman_active": true, "kinetic_energy": "F 100%"}, {"frequency_cm-1": 285, "symmetry": "Ag", "relative_intensity": null, "raman_active": true, "kinetic_energy": "F 100%"}, {"frequency_cm-1": 289, "symmetry": "B1u (∥ c)", "relative_intensity": 4, "raman_active": false, "kinetic_energy": "F 81%"}, {"frequency_cm-1": 292, "symmetry": "Ag", "relative_intensity": null, "raman_active": true, "kinetic_energy": "F 100%"}, {"frequency_cm-1": 295, "symmetry": "B3g", "relative_intensity": null, "raman_active": true, "kinetic_energy": "F 100%"}, {"frequency_cm-1": 332, "symmetry": "B2u (∥ b)", "relative_intensity": 0, "raman_active": false, "kinetic_energy": "Ni 42%, Fe 33%, F 25%", "motion": "stretches Ni–F"}, {"frequency_cm-1": 337, "symmetry": "B3g", "relative_intensity": null, "raman_active": true, "kinetic_energy": "F 100%", "motion": "stretches Ni–F"}, {"frequency_cm-1": 337, "symmetry": "B1u (∥ c)", "relative_intensity": 0, "raman_active": false, "kinetic_energy": "Fe 39%, Ni 39%, F 21%"}, {"frequency_cm-1": 339, "symmetry": "B3u (∥ a)", "relative_intensity": 49, "raman_active": false, "kinetic_energy": "Ni 46%, F 29%, Fe 25%", "motion": "stretches Ni–F"}, {"frequency_cm-1": 342, "symmetry": "Au", "relative_intensity": null, "raman_active": false, "kinetic_energy": "Ni 50%, F 29%, Fe 21%", "motion": "stretches Ni–F"}, {"frequency_cm-1": 372, "symmetry": "Ag", "relative_intensity": null, "raman_active": true, "kinetic_energy": "F 100%", "motion": "stretches Ni–F"}, {"frequency_cm-1": 379, "symmetry": "B1u (∥ c)", "relative_intensity": 28, "raman_active": false, "kinetic_energy": "Fe 68%, F 27%", "motion": "stretches Fe–F"}, {"frequency_cm-1": 392, "symmetry": "B2u (∥ b)", "relative_intensity": 2, "raman_active": false, "kinetic_energy": "F 71%, Ni 27%", "motion": "stretches Ni–F"}, {"frequency_cm-1": 397, "symmetry": "B1u (∥ c)", "relative_intensity": 37, "raman_active": false, "kinetic_energy": "F 72%, Ni 25%", "motion": "stretches Ni–F"}, {"frequency_cm-1": 411, "symmetry": "B2g", "relative_intensity": null, "raman_active": true, "kinetic_energy": "F 100%", "motion": "stretches Fe–F"}, {"frequency_cm-1": 421, "symmetry": "B1g", "relative_intensity": null, "raman_active": true, "kinetic_energy": "F 100%", "motion": "stretches Fe–F and Ni–F"}, {"frequency_cm-1": 457, "symmetry": "B3u (∥ a)", "relative_intensity": 50, "raman_active": false, "kinetic_energy": "F 86%", "motion": "stretches Fe–F"}, {"frequency_cm-1": 501, "symmetry": "B2u (∥ b)", "relative_intensity": 100, "raman_active": false, "kinetic_energy": "F 75%, Fe 24%", "motion": "stretches Fe–F"}, {"frequency_cm-1": 505, "symmetry": "B1u (∥ c)", "relative_intensity": 70, "raman_active": false, "kinetic_energy": "F 75%, Fe 24%", "motion": "stretches Fe–F"}, {"frequency_cm-1": 509, "symmetry": "B3g", "relative_intensity": null, "raman_active": true, "kinetic_energy": "F 100%", "motion": "stretches Ni–F and Fe–F"}, {"frequency_cm-1": 519, "symmetry": "Au", "relative_intensity": null, "raman_active": false, "kinetic_energy": "F 77%, Fe 23%", "motion": "stretches Fe–F"}, {"frequency_cm-1": 525, "symmetry": "B3u (∥ a)", "relative_intensity": 7, "raman_active": false, "kinetic_energy": "F 79%, Fe 20%", "motion": "stretches Fe–F"}, {"frequency_cm-1": 564, "symmetry": "Ag", "relative_intensity": null, "raman_active": true, "kinetic_energy": "F 100%", "motion": "stretches Fe–F and Ni–F"}, {"frequency_cm-1": 575, "symmetry": "B2g", "relative_intensity": null, "raman_active": true, "kinetic_energy": "F 100%", "motion": "stretches Fe–F"}]}, "ground_state": {"method": "r²SCAN+U", "program": "dft", "energy_above_hull_meV_per_atom": 9, "magnetic_order": "ferrimagnetic"}, "notes_on_the_results": {"notes": ["The Born charges, as means over directions and each element's atoms, are 1.35 for Ag, 2.23 for Ni, 3.67 for Fe and −1.23 for F. A line's dipole needn't follow from the mean Born charges, since their principal values run from −2.23 to −0.77 for F.", "The remaining notes are on the crystal's structure and ground state.", "A non-collinear magnetic order, of which none was calculated, is likely to be lower."]}, "run_times": {"this_property": ["r²SCAN+U finite-difference Γ-point phonons with their ground state (22 atoms, 72 k-points, spin-polarised): 8.6 min on 16 vCPUs (Intel Xeon).", "r²SCAN+U single point with Berry-phase polarisation, 22 runs (22 atoms, 5×5×5 k-mesh, spin-polarised): 11 s to 1.7 min each on 16 vCPUs, summing to 20 min.", "HSE06 single point (22 atoms, 3×3×3 k-mesh, spin-polarised): 61 s on 16 vCPUs (Intel Xeon).", "HSE06 DFPT permittivity and Born charges with their ground state (22 atoms, 3×3×3 k-mesh, further k-points of its own for the field's response, spin-polarised): 6.0 min on 32 vCPUs (Intel Xeon).", "Together these used 11 vCPU-hours."]}}